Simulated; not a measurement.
{"formula": "LaCu2GeN", "space_group": "Cmcm", "property": "relaxed structure and formation energy", "method": {"name": "r²SCAN", "program": "dft", "known_error": "On compounds other than oxides and halides in our tests, it missed measured formation enthalpies by 0.06 eV per atom and volumes by 1.6% on average. Its competing phases and elements may have used any of our builds. Put on one zero, their energies agreed within 0.13 meV per atom in nine of ten, but about one magnetic run in fifty ended in another state."}, "notes": ["A learned potential took the relaxation's first steps, and DFT finished it. No distortion of lower symmetry was looked for, except any that an order of spins or orbitals brings, so the crystal may be unstable against one.", "The hull is built from a list of measured and predicted phases of these elements, in the same method. Most of those were relaxed by a learned potential and then loosely by DFT, which in a few left the potential's cell as it was.", "In our tests the cohesive energies of 22 transition metals missed by 0.4 eV per atom on average, and a compound carries its elements' errors in proportion.", "The states at the Fermi level are averaged over about 0.1 eV.", "The formation energy is relative to double hcp La, fcc Cu, diamond Ge and N₂ molecules.", "Our list of phases has no other structure of this formula, so none was compared."], "structure": {"cell": {"a": 3.731, "b": 11.819, "c": 7.045}, "sites": [["La", "4c", 0, 0.4608, 0.25], ["Cu", "8f", 0, 0.1651, 0.0571], ["Ge", "4c", 0, 0.7337, 0.25], ["N", "4a", 0, 0, 0]], "relaxed_in": "r²SCAN", "before_relaxation": {"source": "a calculated one from the Alexandria database", "space_group": "Cmcm", "cell": {"a": 3.727, "b": 11.929, "c": 7.105}, "sites": [["La", "4c", 0, 0.4614, 0.25], ["Cu", "8f", 0, 0.1635, 0.0568], ["Ge", "4c", 0, 0.7358, 0.25], ["N", "4a", 0, 0, 0]]}}, "values": {"formation_energy_eV_per_atom": -0.581, "energy_above_hull_meV_per_atom": 108, "cohesive_energy_eV_per_atom": 4.66, "band_gap_eV": 0.0, "states_at_fermi_level_per_eV_per_atom": 0.35, "unenhanced_sommerfeld_coefficient_mJ_per_K2_per_mol_of_atoms": 0.82, "density_g_per_cm3": 7.54, "volume_Å3_per_atom": 15.53, "magnetic_order": "none", "dimensions_of_bonding": 3, "is_polar": false, "nearest_neighbours_Å": {"Cu–N": 1.99, "Cu–Ge": 2.45, "La–N": 2.61}, "neighbours": {"La": "4 N at 2.61 Å, 8 Cu (4 at 3.22 and 4 at 3.34 Å), 3 Ge (1 at 3.23 and 2 at 3.27 Å) and 4 La (2 at 3.64 and 2 at 3.73 Å)", "Cu": "1 N at 1.99 Å, 3 Ge (2 at 2.45 and 1 at 2.47 Å), 3 Cu (1 at 2.72 and 2 at 2.86 Å) and 4 La (2 at 3.22 and 2 at 3.34 Å)", "Ge": "6 Cu (4 at 2.45 and 2 at 2.47 Å) and 3 La (1 at 3.23 and 2 at 3.27 Å)", "N": "2 Cu at 1.99 Å (180° apart) and 4 La at 2.61 Å [NCu₂La₄ octahedron]"}, "shortest_distances_of_other_pairs_Å": {"Ge–Ge": 3.73}, "lowest_mixture_of_other_formulas": [{"formula": "LaCuGeN", "space_group": "P4/nmm", "share_of_atoms": 0.8, "formation_energy_eV_per_atom": -0.861, "structure_is_from": "Alexandria"}, {"formula": "Cu", "share_of_atoms": 0.2}], "energy_above_that_mixture_meV_per_atom": 108}, "notes_on_the_results": {"notes": ["Through its 4 N, La shares edges with 4 La, and corners with 4 La (La–N–La 180°). That count leaves out Cu and Ge.", "No lower state came from starting with parallel spins."]}, "run_times": {"relaxation_and_ground_state": ["The learned potential PET-MAD, first guess at the structure, which DFT may not use (10 atoms): 14 s on 4 vCPUs (AMD EPYC).", "r²SCAN single point, 5 runs (10 atoms): from 16 s (72 k-points, spin-polarised) to 52 s (540 k-points) on 4 vCPUs (Intel Xeon), summing to 2.5 min.", "r²SCAN relaxation, 2 runs (10 atoms): 18 s (240 k-points, 6 steps) and 30 s (540 k-points, 5 steps) on 16 vCPUs (Intel Xeon).", "r²SCAN single point with band energies (10 atoms, 288 k-points, bands at 244 k-points): 11 s on 16 vCPUs (AMD EPYC).", "Together these used 27 vCPU-minutes."]}}